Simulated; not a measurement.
{"formula": "SrAg3Bi2", "space_group": "C2/m", "property": "plasma frequency and Fermi velocity", "method": {"name": "r²SCAN+rVV10", "program": "The DFT code and BoltzTraP2 26.3.1", "known_error": "In our tests on 28 metals, its plasma frequencies missed the measured ones by 13% in the median and were mostly too high, most of all in the magnets Fe and FeSn, at 1.7 and 2.6 times the measured."}, "notes": ["BoltzTraP2 interpolated the bands from 613 irreducible k-points. The sums over the Fermi surface are at 300 K, without spin–orbit coupling. The plasma frequency is Drude's, unscreened. All electrons are taken to have one mean free path λ, which isn't calculated. Correlations that make electrons heavier are left out."], "structure": {"cell": {"a": 18.18, "b": 4.748, "c": 7.486, "beta": 111.1}, "sites": [["Sr", "4i", 0.1214, 0, 0.1632], ["Ag", "4i", 0.0731, 0, 0.6616], ["Ag", "4i", 0.2971, 0, 0.0898], ["Ag", "4i", 0.3698, 0, 0.4864], ["Bi", "4i", 0.234, 0, 0.6778], ["Bi", "4i", 0.4836, 0, 0.202]], "relaxed_in": "r²SCAN+rVV10", "starting_structure": "a calculated one from the Alexandria database"}, "values": {"plasma_frequency_eV": 2.76, "rms_fermi_velocity_1e5_m_per_s": 5.08, "resistivity_times_mean_free_path_1e-16_ohm_m2": 36.2, "lowest_plasma_frequency_eV": 1.8, "highest_plasma_frequency_eV": 3.81, "resistivity_times_mean_free_path_along_best_axis_1e-16_ohm_m2": 21.3, "resistivity_times_mean_free_path_along_worst_axis_1e-16_ohm_m2": 80.5}, "ground_state": {"method": "r²SCAN+rVV10", "program": "dft", "energy_above_hull_meV_per_atom": 74, "magnetic_order": "none"}, "notes_on_the_results": {"notes": ["The plasma frequency is 3.81 eV at 18° from c, 2.27 along b and 1.80 at 18° from the normal to the bc plane, with a root mean square of 2.76. On their own k-mesh, these sums have 0.28 states per eV and atom at the Fermi level.", "The resistivity times λ is 21.3 × 10⁻¹⁶ Ω m² at 20° from c, 42.6 along b and 80.5 at 17° from [101], with a harmonic mean of 36.2."]}, "run_times": {"this_property": ["r²SCAN+rVV10 single point with band energies, 5 runs (12 atoms, 160 k-points): from 25 s (bands at 86 k-points) to 62 s (bands at 320 k-points) on 16 vCPUs (Intel Xeon), summing to 4.0 min.", "BoltzTraP2, band interpolation and Boltzmann transport, 3 runs (12 atoms, 4 bands): from 3 s (86 irreducible k-points) to 4 s (613 irreducible k-points) on 4 vCPUs (AMD EPYC), summing to 10 s.", "Together these used 65 vCPU-minutes."]}}